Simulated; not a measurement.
{"formula": "TbPdTl", "space_group": "P-62m", "property": "relaxed structure and formation energy", "method": {"name": "r²SCAN", "program": "our DFT code", "known_error": "On compounds of trivalent lanthanides with 4f in the core in our tests, it missed measured volumes by 1.5% and five formation enthalpies by 0.1 eV per atom on average. Its competing phases and elements may have used one too. Put on one zero, their energies agreed within 0.13 meV per atom in nine of ten, but about one magnetic run in fifty ended in another state."}, "notes": ["The values with spin–orbit coupling rest on a further run, with no atom moved. All the others leave it out. In our tests on six compounds, our DFT code and VASP differed by 0.01 eV per atom on average in the coupling's effect on the formation energy. The coupling's change in the states at the Fermi level is from a coarse mesh of k-points, which in our tests left it up to 0.06 per eV per atom off.", "The hull is built from a list of measured and predicted phases of these elements, in the same method. Most of those were relaxed by a learned potential and then loosely by DFT, which in a few left the potential's cell as it was.", "The states at the Fermi level are averaged over about 0.1 eV.", "A label such as Pd1 counts that element's sites, in the structure's order.", "Tb is calculated as trivalent, with its 4f electrons held in the core, so their moment and levels are left out. Its PAW file is pslibrary's, regenerated with an added f projector that was set by agreement with VASP.", "Holding 4f in the core leaves false steps in formation energy from one lanthanide to the next. The energy above the hull mostly cancels these steps. A frozen 4f shell overstates the lanthanides' contraction. In our r²SCAN tests against measured cells, insulators' volumes were typically 2% too large with Pr or Nd and 1 to 2% too small with Dy to Tm, against 0.5% too large with Y, La or Lu.", "Its values with spin–orbit coupling are our DFT code's without it, plus the changes that VASP finds in r²SCAN, since our DFT code can't add it with our PAW files that hold 4f electrons in the core."], "caution": "Some of these results are doubtful; see the notes after them.", "structure": {"cell": {"a": 7.806, "c": 3.777}, "sites": [["Tb", "3f", 0.403, 0, 0], ["Pd", "1a", 0, 0, 0], ["Pd", "2d", "1/3", "2/3", 0.5], ["Tl", "3g", 0.7325, 0, 0.5]], "relaxed_in": "r²SCAN", "before_relaxation": {"source": "a measured one from the Crystallography Open Database", "space_group": "P-62m", "cell": {"a": 7.751, "c": 3.771}, "sites": [["Tb", "3f", 0.415, 0, 0], ["Pd", "1a", 0, 0, 0], ["Pd", "2d", "1/3", "2/3", 0.5], ["Tl", "3g", 0.755, 0, 0.5]]}}, "values": {"formation_energy_eV_per_atom": -0.744, "energy_above_hull_meV_per_atom": 0, "band_gap_eV": 0.0, "states_at_fermi_level_per_eV_per_atom": 0.77, "unenhanced_sommerfeld_coefficient_mJ_per_K2_per_mol_of_atoms": 1.81, "density_g_per_cm3": 11.74, "volume_Å3_per_atom": 22.14, "magnetic_order_without_4f_moments": "none", "formation_energy_with_spin_orbit_eV_per_atom": -0.764, "band_gap_with_spin_orbit_eV": 0.0, "states_at_fermi_level_with_spin_orbit_per_eV_per_atom": 0.72, "dimensions_of_bonding": 3, "is_polar": false, "nearest_neighbours_Å": {"Pd–Tl": 2.82, "Tb–Pd": 3.04}, "neighbours": {"Tb": "5 Pd (4 at 3.04 and 1 at 3.15 Å), 6 Tl (2 at 3.19 and 4 at 3.35 Å) and 2 Tb at 3.78 Å", "Pd1": "6 Tl at 2.82 Å and 3 Tb at 3.15 Å", "Pd2": "3 Tl at 2.89 Å and 6 Tb at 3.04 Å", "Tl": "4 Pd (2 at 2.82 and 2 at 2.89 Å) and 6 Tb (2 at 3.19 and 4 at 3.35 Å)"}, "shortest_distances_of_other_pairs_Å": {"Tl–Tl": 3.62, "Pd–Pd": 3.78}, "lowest_mixture_of_other_formulas": [{"formula": "Tb2Pd2Tl", "space_group": "P4/mbm", "share_of_atoms": 0.833, "formation_energy_eV_per_atom": -0.864, "structure_is_by_analogy": true}, {"formula": "Tl", "share_of_atoms": 0.167}], "energy_above_that_mixture_meV_per_atom": -24}, "measured": ["Measured at an unlisted temperature: a = 7.751 Å and c = 3.771 Å (Zeitschrift für Metallkunde 65, 40, 1974; COD 1523612). The relaxed volume is 1.6% larger. In the measured cell, the relaxed fractional coordinates put every atom within 0.18 Å of its measured place. One Tl atom's 2 nearest Tl in the measured crystal lie at a mean of 3.29 Å, and in the relaxed one the same atoms lie at a mean of 3.62 Å. One Pd atom's 6 nearest Tl in the measured crystal lie at a mean of 2.68 Å, and in the relaxed one the same atoms lie at a mean of 2.82 Å. Either the calculation or the measurement may be at fault, since published coordinates are often much less sure than the cell.", "Measured: volume 21.80 Å³/atom (diffraction)."], "notes_on_the_results": {"notes": ["DFT reaches this structure both by itself and after a learned potential has taken the relaxation's first steps. No distortion of lower symmetry was looked for, except any that an order of spins or orbitals brings, so the crystal may be unstable against one.", "The formation energy is relative to hcp Tb (taken without spin, though weak 5d moments would lower it by about 20 meV per atom), fcc Pd (ferromagnetic in r²SCAN, unlike the real metal; the moments lower it by about 10 meV per atom) and hcp Tl.", "Learned potentials relaxed some other structures of this formula and put them higher, and DFT didn't calculate them, so one may still be lower. The nearest is in space group Pnma, and is estimated to lie about 50 meV per atom higher.", "The relaxed crystal is itself among the listed phases, one from the Materials Project, and the Materials Project or the COD lists a sample in its space group.", "No lower state came from starting with parallel or opposed spins."]}, "run_times": {"relaxation_and_ground_state": ["Our DFT code, r²SCAN single point, 12 runs (9 atoms): from 10 s (250 k-points, light settings) to 29 s (250 k-points, spin-polarised, light settings) on 4 vCPUs (AMD EPYC), summing to 4.0 min.", "Our DFT code, r²SCAN single point, 6 runs (18 atoms, spin-polarised, light settings): from 11 s (5×5×5 k-mesh) to 38 s (180 k-points) on 16 vCPUs (AMD EPYC), summing to 2.2 min.", "Our DFT code, r²SCAN relaxation, 2 runs (9 atoms, 5 steps): 18 s (250 k-points) and 19 s (112 k-points) on 4 vCPUs (AMD EPYC).", "Our DFT code, r²SCAN relaxation (9 atoms, 637 k-points, 5 steps): 17 s on 16 vCPUs (AMD EPYC).", "Our DFT code, r²SCAN single point with band energies (9 atoms, 275 k-points, bands at 128 k-points): 18 s on 16 vCPUs (AMD EPYC)."]}}